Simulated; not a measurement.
{"formula": "Hf4Ti2In3", "space_group": "C2/m", "property": "orbital make-up of the electronic states", "method": {"name": "r²SCAN, with Löwdin's projections of the states", "program": "our DFT code", "known_error": "In our tests on 61 crystals, our DFT code and VASP agreed within 0.05 eV on a centre and 1 point on a share nine times in ten, but another choice of orbitals often changes a share by 10 to 60% of itself, and typically moves a centre by 0.1 eV, or by 0.3 for an early metal's d and 0.7 for a metal's p."}, "notes": ["Our DFT code projects the states on free atoms' orbitals, made orthogonal by Löwdin's method, and our own script averages over energy, so counts and shares are approximate.", "A shell's centre is the mean energy of the middle 80% of its filled states, over all its element's atoms, and its marks are the means around their 10% and 90% points. Its count includes its share of the bonds, so a formally empty shell has one too.", "Energies are from the Fermi level, and states are counted down to −17 eV. A shell may have gaps between its marks, so its centre is a mean and needn't be a level. Weight in a distant band can pull a mark far out, and the centre too.", "Densities of states are of both spins, and are converged to about 5%, except beside narrow peaks and in dips. Those at the Fermi level are averaged over about 0.1 eV, so beside a steep edge they take in its tail.", "The rest of the states lies in shells that aren't named, such as most elements' outer s, or in no orbital, as between the atoms. Most metals' empty p shells aren't projected on, so their neighbours' counts and shares take in part of that weight.", "These states are calculated without spin–orbit coupling, which would split Hf 5d and In 5p."], "caution": "The crystal's structure or ground state is in some doubt; see the notes after the results.", "structure": {"cell": {"a": 13.883, "b": 4.072, "c": 6.983, "beta": 109.01}, "sites": [["Hf", "4i", 0.2237, 0, 0.3276], ["Hf", "4i", 0.4447, 0, 0.6678], ["Ti", "4i", 0.3314, 0, 1.0003], ["In", "2a", 0, 0, 0], ["In", "4i", 0.1178, 0, 0.6764]], "relaxed_in": "r²SCAN", "starting_structure": "a calculated one from the Alexandria database"}, "values": {"filled_shells": {"Hf 5d": {"electrons_per_atom": 3.1, "centre_eV": -1.57, "lower_mark_eV": -4.5, "upper_mark_eV": -0.3}, "Ti 3d": {"electrons_per_atom": 2.8, "centre_eV": -1.12, "lower_mark_eV": -3.1, "upper_mark_eV": -0.3}, "In 5s": {"electrons_per_atom": 1.1, "centre_eV": -6.2, "lower_mark_eV": -8.1, "upper_mark_eV": -3.0}, "In 5p": {"electrons_per_atom": 2.4, "centre_eV": -2.63, "lower_mark_eV": -5.8, "upper_mark_eV": -0.7}}, "states_at_the_fermi_level_per_eV_per_atom": 0.75, "mean_states_per_eV_per_atom_in_ranges_from_the_fermi_level": {"−1.5 to 0 eV": 1.04, "−0.3 to 0 eV": 0.7, "0 to 0.3 eV": 0.53, "0 to 1.5 eV": 0.82}, "shares_at_the_fermi_level_percent": {"Hf 5d": 53, "Ti 3d": 29, "In 5p": 11, "In 5s": 1, "the rest": 6}, "states_at_the_fermi_level_per_eV_per_atom_of_its_element": {"Hf 5d": 0.9, "Ti 3d": 0.98, "In 5s": 0.019, "In 5p": 0.25}}, "ground_state": {"method": "r²SCAN", "program": "our DFT code", "energy_above_hull_meV_per_atom": 34, "magnetic_order": "antiferromagnetic"}, "notes_on_the_results": {"notes": ["Within 1.5 eV of the Fermi level the density of states, per eV and atom and averaged over about 0.1 eV, is highest (1.38) at −0.80 eV. It stays above half of that from −1.68 to −0.23 eV, which reaches beyond those 1.5 eV. Within 1.5 eV of the Fermi level it is lowest (0.43) at +0.20 eV.", "The remaining notes are on the crystal's structure and ground state.", "Only some starts reach its moments, and DFT often gives such a metal moments that the real one lacks, so this one's may not be real."]}, "run_times": {"this_property": ["Our DFT code, r²SCAN single point with density of states (9 atoms, 486 k-points, 2,890-point k-mesh for the density of states, spin-polarised): 7.3 min on 16 vCPUs (AMD EPYC)."]}}